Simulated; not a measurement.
{"formula": "VRhAl2", "space_group": "P4/mmm", "property": "relaxed structure and formation energy", "method": {"name": "r²SCAN", "program": "dft", "known_error": "On magnetic metals in our tests, it missed measured formation enthalpies by 0.08 eV per atom and volumes by 2% on average. Its competing phases and elements may have used any of our builds. Put on one zero, their energies agreed within 0.13 meV per atom in nine of ten, but about one magnetic run in fifty ended in another state."}, "notes": ["A learned potential took the relaxation's first steps, and DFT finished it. No distortion of lower symmetry was looked for, except any that an order of spins or orbitals brings, so the crystal may be unstable against one.", "In our tests the cohesive energies of 22 transition metals missed by 0.4 eV per atom on average, and a compound carries its elements' errors in proportion.", "The states at the Fermi level are averaged over about 0.1 eV.", "The formation energy is relative to bcc V, fcc Rh and fcc Al.", "Our list of phases has no other structure of this formula, so none was compared."], "caution": "Some of these results are doubtful; see the notes after them.", "structure": {"cell": {"a": 2.946, "c": 6.467}, "sites": [["V", "1a", 0, 0, 0], ["Rh", "1b", 0, 0, 0.5], ["Al", "2h", 0.5, 0.5, 0.2698]], "relaxed_in": "r²SCAN", "before_relaxation": {"source": "a calculated one from the Alexandria database", "space_group": "P4/mmm", "cell": {"a": 2.895, "c": 6.696}, "sites": [["V", "1a", 0, 0, 0], ["Rh", "1b", 0, 0, 0.5], ["Al", "2h", 0.5, 0.5, 0.2677]]}}, "values": {"formation_energy_eV_per_atom": -0.689, "energy_above_hull_meV_per_atom": 70, "cohesive_energy_eV_per_atom": 5.01, "band_gap_eV": 0.0, "states_at_fermi_level_per_eV_per_atom": 0.63, "unenhanced_sommerfeld_coefficient_mJ_per_K2_per_mol_of_atoms": 1.48, "density_g_per_cm3": 6.15, "volume_Å3_per_atom": 14.03, "magnetic_order": "antiferromagnetic", "kind_of_order_is_decided_in_this_method": true, "net_moment_μB_per_formula_unit": 0.0, "dimensions_of_bonding": 3, "is_polar": false, "nearest_neighbours_Å": {"Rh–Al": 2.56, "V–Al": 2.72}, "neighbours": {"V": "8 Al at 2.72 Å, 4 V at 2.95 Å and 2 Rh at 3.23 Å", "Rh": "8 Al at 2.56 Å, 4 Rh at 2.95 Å and 2 V at 3.23 Å", "Al": "4 Rh at 2.56 Å, 4 V at 2.72 Å and 5 Al (4 at 2.95 and 1 at 2.98 Å)"}, "lowest_mixture_of_other_formulas": [{"formula": "RhAl", "space_group": "Pm-3m", "share_of_atoms": 0.5, "formation_energy_eV_per_atom": -1.167, "structure_is_from": "the Materials Project"}, {"formula": "VAl", "space_group": "P2_1/m", "share_of_atoms": 0.5, "formation_energy_eV_per_atom": -0.351, "structure_is_from": "OQMD"}], "energy_above_that_mixture_meV_per_atom": 70}, "notes_on_the_results": {"notes": ["The hull is built from a list of measured and predicted phases of these elements, in the same method. Most of those were relaxed by a learned potential and then loosely by DFT, which in a few left the potential's cell as it was. Where a further search of such a phase's structure and magnetic order ended lower and lowers the hull, that result counts.", "Only some starts reach its moments, and DFT often gives such a metal moments that the real one lacks, so this one's may not be real."]}, "run_times": {"relaxation_and_ground_state": ["The learned potential PET-OMat, first guess at the structure, which DFT may not use (4 atoms): 10 s on 4 vCPUs (AMD EPYC).", "r²SCAN single point, 17 runs: from 5 s (4 atoms, 576 k-points, light settings) to 31 s (8 atoms, 800 k-points, spin-polarised) on 4 vCPUs, summing to 3.5 min.", "r²SCAN relaxation, 2 runs (4 atoms, 648 k-points): 10 s (5 steps) and 12 s (7 steps) on 4 vCPUs (AMD EPYC).", "r²SCAN relaxation, 2 runs: 8 s (4 atoms, 3,584 k-points, 4 steps) and 14 s (8 atoms, 400 k-points, spin-polarised, 7 steps) on 16 vCPUs (AMD EPYC).", "r²SCAN single point with band energies (8 atoms, 800 k-points, bands at 184 k-points, spin-polarised): 13 s on 16 vCPUs (AMD EPYC).", "Together these used 26 vCPU-minutes."]}}